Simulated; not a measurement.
{"formula": "BaCr10S16", "space_group": "P-1", "property": "relaxed structure and formation energy", "method": {"name": "r²SCAN", "program": "dft", "known_error": "On compounds other than oxides and halides in our tests, it missed measured formation enthalpies by 0.06 eV per atom and volumes by 1.6% on average. Its competing phases and elements may have used any of our builds. Put on one zero, their energies agreed within 0.13 meV per atom in nine of ten, but about one magnetic run in fifty ended in another state."}, "notes": ["A learned potential took the relaxation's first steps, and DFT finished it. No distortion of lower symmetry was looked for, except any that an order of spins or orbitals brings, so the crystal may be unstable against one.", "The hull is built from a list of measured and predicted phases of these elements, in the same method. Most of those were relaxed by a learned potential and then loosely by DFT, which in a few left the potential's cell as it was.", "In our tests the cohesive energies of 22 transition metals missed by 0.4 eV per atom on average, and a compound carries its elements' errors in proportion.", "A label such as Cr1 counts that element's sites, in the structure's order.", "The formation energy is relative to bcc Ba, antiferromagnetic bcc Cr and orthorhombic S₈.", "Our list of phases has no other structure of this formula, so none was compared.", "The relaxed crystal is itself among the listed phases, one from the Materials Project.", "r²SCAN can choose the wrong magnetic order, or give one to a crystal that really has none."], "caution": "Some of these results are doubtful; see the notes after them.", "values": {"formation_energy_eV_per_atom": -1.179, "energy_above_hull_meV_per_atom": 0, "cohesive_energy_eV_per_atom": 4.3, "band_gap_eV": 1.32, "density_g_per_cm3": 3.79, "volume_Å3_per_atom": 18.98, "magnetic_order": "ferrimagnetic", "kind_of_order_is_decided_in_this_method": true, "net_moment_μB_per_formula_unit": 0.0, "dimensions_of_bonding": 3, "is_polar": false, "nearest_neighbours_Å": {"Cr–S": 2.35, "Ba–S": 3.3}, "neighbours": {"Ba": "10 S at 3.30 to 3.57 Å", "Cr1 and Cr2": "6 S at 2.38 to 2.41 Å [CrS₆ octahedron, angles 87 to 93°]", "Cr3, Cr4, Cr5 and Cr6": "6 S at 2.35 to 2.51 Å and 1 Cr at 2.98 to 3.00 Å [CrS₆ octahedron, angles 85 to 96°]", "S1 and S8": "5 Cr at 2.42 to 2.51 Å", "S2, S3, S6 and S7": "3 Cr at 2.35 to 2.41 Å and 1 Ba at 3.30 to 3.49 Å", "S4": "4 Cr (2 at 2.38, 1 at 2.39 and 1 at 2.45 Å) and 1 Ba at 3.57 Å", "S5": "4 Cr (1 at 2.36, 2 at 2.38 and 1 at 2.42 Å)"}, "lowest_mixture_of_other_formulas": [{"formula": "Cr2S3", "space_group": "R-3", "share_of_atoms": 0.741, "formation_energy_eV_per_atom": -1.044, "structure_is_from": "the Materials Project"}, {"formula": "BaCr2S4", "space_group": "Pmmn", "share_of_atoms": 0.259, "formation_energy_eV_per_atom": -1.477, "structure_is_by_analogy": true}], "energy_above_that_mixture_meV_per_atom": -23}, "structure": {"cell": {"a": 6.909, "b": 9.1, "c": 9.274, "alpha": 71.96, "beta": 68.11, "gamma": 79.05}, "sites": [["Ba", "1a", 0, 0, 0], ["Cr", "1b", 0, 0, 0.5], ["Cr", "1f", 0.5, 0, 0.5], ["Cr", "2i", 0.1604, 0.3161, 0.5208], ["Cr", "2i", 0.1836, 0.5863, 0.8383], ["Cr", "2i", 0.3161, 0.4087, 0.1622], ["Cr", "2i", 0.3405, 0.6829, 0.4775], ["S", "2i", 0.0406, 0.5226, 0.6581], ["S", "2i", 0.1297, 0.8296, 0.325], ["S", "2i", 0.1585, 0.335, 0.0121], ["S", "2i", 0.2104, 0.8479, 0.6554], ["S", "2i", 0.2892, 0.1521, 0.3458], ["S", "2i", 0.338, 0.662, 0.9891], ["S", "2i", 0.3692, 0.1705, 0.675], ["S", "2i", 0.46, 0.4778, 0.3417]], "relaxed_in": "r²SCAN", "before_relaxation": {"source": "a calculated one from the Materials Project", "space_group": "P-1", "cell": {"a": 6.852, "b": 9.132, "c": 9.289, "alpha": 72.02, "beta": 68.78, "gamma": 79.27}, "sites": [["Ba", "1a", 0, 0, 0], ["Cr", "1b", 0, 0, 0.5], ["Cr", "1f", 0.5, 0, 0.5], ["Cr", "2i", 0.1618, 0.3179, 0.5206], ["Cr", "2i", 0.1887, 0.587, 0.8347], ["Cr", "2i", 0.3113, 0.4089, 0.1657], ["Cr", "2i", 0.3382, 0.6858, 0.4803], ["S", "2i", 0.042, 0.5219, 0.6576], ["S", "2i", 0.127, 0.8305, 0.3252], ["S", "2i", 0.1539, 0.3381, 0.0112], ["S", "2i", 0.2109, 0.8493, 0.6567], ["S", "2i", 0.2861, 0.1533, 0.3491], ["S", "2i", 0.3429, 0.6594, 0.9898], ["S", "2i", 0.3711, 0.1689, 0.6757], ["S", "2i", 0.4582, 0.4803, 0.3435]]}}, "notes_on_the_results": {"notes": ["Through its 10 S, Ba shares faces with 2 Cr, edges with 6 Cr, and corners with 14 Cr. Through its 6 S, each Cr shares faces with 0 to 1 Ba and 0 to 1 Cr, edges with 0 to 2 Ba and 4 to 6 Cr, and corners with 0 to 3 Ba and 4 to 6 Cr (Cr–S–Cr 129 to 132°).", "Its opposed Cr moments are equal, as in an antiferromagnet, and it counts as ferrimagnetic only because no symmetry relates their sites.", "In its magnetic order, a distortion shifts atoms by up to 0.06 Å, which is averaged out in the structure that is given.", "Whether the band gap is direct is left open, since the calculated cell is nearly 2 copies of a smaller one, whose bands it folds together.", "Without a U, the gap in r²SCAN of a compound with moments on an open d shell can be several times too narrow."]}, "run_times": {"relaxation_and_ground_state": ["The learned potential PET-OMat, first guess at the structure, which DFT may not use (27 atoms): 10 s on 4 vCPUs (AMD EPYC).", "r²SCAN single point, 78 runs: from 11 s (27 atoms, 45 k-points, light settings) to 66 s (27 atoms, 80 k-points, spin-polarised) on 16 vCPUs (AMD EPYC), summing to 35 min.", "r²SCAN relaxation, 7 runs (spin-polarised): from 30 s (27 atoms, 24 k-points, 6 steps) to 63 s (27 atoms, 48 k-points, 6 steps) on 16 vCPUs (AMD EPYC), summing to 5.1 min.", "r²SCAN single point with band energies, 3 runs (27 atoms, 80 k-points, spin-polarised): from 83 s (bands at 45 k-points) to 2.0 min (bands at 85 k-points) on 16 vCPUs (AMD EPYC), summing to 4.9 min.", "Together these used 12 vCPU-hours."]}}